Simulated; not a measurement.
{"formula": "Zn2CrN3", "space_group": "Cmc2_1", "property": "magnetic moments under pressure", "method": {"name": "r²SCAN, from cells of slightly less and more volume with the shape and atoms relaxed, at 0 K", "program": "dft", "known_error": "In our tests of r²SCAN on three strongly magnetic metals, the net moment's fall with pressure was within 12% of the measured one in two of them, but three times too small in YFe₂, and in 29 crystals whose d ln m/d ln V was 1 or more, another meta-GGA found no magnetic order in half, and typically differed by a factor of two in the rest."}, "notes": ["The remaining notes are on the crystal's structure and ground state.", "r²SCAN can give a metal moments that are too large, or that the real one lacks, and can choose the wrong order."], "caution": "The crystal's structure or ground state is in some doubt; see the notes after the results.", "values": {"log_moment_slope_with_log_volume": 0.77, "hydrostatic_bulk_modulus_GPa": 172}, "structure": {"cell": {"a": 9.479, "b": 5.532, "c": 5.164}, "sites": [["Zn", "8b", 0.1638, 0.1659, 0], ["Cr", "4a", 0, 0.3333, 0.4866], ["N", "4a", 0, 0.3598, 0.8442], ["N", "8b", 0.1535, 0.183, 0.3928]], "relaxed_in": "r²SCAN", "starting_structure": "a calculated one from the Materials Project"}, "ground_state": {"method": "r²SCAN", "program": "dft", "energy_above_hull_meV_per_atom": 42, "magnetic_order": "ferromagnetic"}, "notes_on_the_results": {"notes": ["With 2% less and more volume (steps of 0.02 in ln V), and the shape and atoms relaxed, in the same magnetic order, the pressure changes by +3.60 and −3.29 GPa, which is a bulk modulus of 172 GPa. Each 1% of volume changes a by 0.34%, b by 0.34% and c by 0.31%.", "The integral of the spin density's size, which is 0.26 μB per atom, changes by −1.52% when squeezed and by +1.57% when stretched, so d ln m/d ln V is 0.77. The net moment doesn't change.", "The remaining notes are on the crystal's structure and ground state.", "The ground state's bands, in r²SCAN, touch or overlap only slightly, and that functional can close a real gap."]}, "run_times": {"this_property": ["r²SCAN relaxation in a fixed cell, 6 runs (12 atoms, 672 k-points, spin-polarised): from 31 s (2 steps) to 75 s (5 steps) on 16 vCPUs (AMD EPYC), summing to 5.4 min."]}}